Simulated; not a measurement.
{"formula": "ZnPdPt2O6", "space_group": "Cmmm", "property": "relaxed structure and formation energy", "method": {"name": "r²SCAN", "program": "our DFT code", "known_error": "On oxides and halides in our tests, it missed measured formation enthalpies by 0.07 eV per atom and volumes by 1% on average. Its competing phases and elements may have used one too. Put on one zero, their energies agreed within 0.13 meV per atom in nine of ten, but about one magnetic run in fifty ended in another state."}, "notes": ["A learned potential took the relaxation's first steps, and DFT finished it. No distortion of lower symmetry was looked for, except any that an order of spins or orbitals brings, so the crystal may be unstable against one.", "The values with spin–orbit coupling rest on a further run, with no atom moved. All the others leave it out. In our tests on six compounds, our DFT code and VASP differed by 0.01 eV per atom on average in the coupling's effect on the formation energy.", "The hull is built from a list of measured and predicted phases of these elements, in the same method. Most of those were relaxed by a learned potential and then loosely by DFT, which in a few left the potential's cell as it was.", "In our tests the cohesive energies of 22 transition metals missed by 0.4 eV per atom on average, and a compound carries its elements' errors in proportion.", "A label such as O1 counts that element's sites, in the structure's order.", "The formation energy is relative to hcp Zn, fcc Pd (ferromagnetic in r²SCAN, unlike the real metal; the moments lower that metal by about 10 meV per Pd atom), fcc Pt and O₂ molecules.", "Our list of phases has no other structure of this formula, so none was compared.", "The gap of an oxide of Zn, Cd, In or tetravalent Sn in r²SCAN is often half the real one."], "structure": {"cell": {"a": 7.097, "b": 9.95, "c": 3.156}, "sites": [["Zn", "2a", 0, 0, 0], ["Pd", "2b", 0.5, 0, 0], ["Pt", "4f", 0.25, 0.25, 0.5], ["O", "4j", 0, 0.1494, 0.5], ["O", "8p", 0.2108, 0.3719, 0]], "relaxed_in": "r²SCAN", "before_relaxation": {"source": "a calculated one, made by putting other elements into a structure from the Materials Project or the Crystallography Open Database and relaxing it with the learned potential PET-OMat", "space_group": "Cmmm", "cell": {"a": 7.17, "b": 10.037, "c": 3.2}, "sites": [["Zn", "2a", 0, 0, 0], ["Pd", "2b", 0.5, 0, 0], ["Pt", "4f", 0.25, 0.25, 0.5], ["O", "4j", 0, 0.1486, 0.5], ["O", "8p", 0.2094, 0.3716, 0]]}}, "values": {"formation_energy_eV_per_atom": -0.864, "energy_above_hull_meV_per_atom": 0, "cohesive_energy_eV_per_atom": 4.26, "band_gap_eV": 1.0, "gap_is_direct": false, "least_direct_gap_eV": 1.02, "density_g_per_cm3": 9.8, "volume_Å3_per_atom": 11.15, "magnetic_order": "none", "formation_energy_with_spin_orbit_eV_per_atom": -0.879, "band_gap_with_spin_orbit_eV": 1.01, "least_direct_gap_with_spin_orbit_eV": 1.02, "dimensions_of_bonding": 3, "is_polar": false, "nearest_neighbours_Å": {"Pd–O": 1.97, "Pt–O": 2.01, "Zn–O": 2.17}, "neighbours": {"Zn": "8 O (4 at 2.17 and 4 at 2.42 Å) [distorted ZnO₈ cube]", "Pd": "4 O at 1.97 Å [PdO₄ square, angles 81 to 99°]", "Pt": "6 O (4 at 2.01 and 2 at 2.04 Å) [PtO₆ octahedron, angles 76 to 104°]", "O1": "2 Pt at 2.04 Å and 2 Zn at 2.17 Å", "O2": "1 Pd at 1.97 Å, 2 Pt at 2.01 Å and 1 Zn at 2.42 Å"}, "shortest_distances_of_other_pairs_Å": {"Zn–Zn": 3.16, "Pd–Pd": 3.16, "Pt–Pt": 3.16, "Zn–Pt": 3.44, "Pd–Pt": 3.44, "Zn–Pd": 3.55}, "lowest_mixture_of_other_formulas": [{"formula": "PtO2", "space_group": "Pnnm", "share_of_atoms": 0.45, "formation_energy_eV_per_atom": -0.625, "structure_is_from": "the Materials Project"}, {"formula": "Zn2PtO4", "space_group": "P4_322", "share_of_atoms": 0.35, "formation_energy_eV_per_atom": -1.233, "structure_is_by_analogy": true}, {"formula": "PdO", "space_group": "P4_2/mmc", "share_of_atoms": 0.2, "formation_energy_eV_per_atom": -0.586, "structure_is_from": "the Materials Project"}], "energy_above_that_mixture_meV_per_atom": -34}, "notes_on_the_results": {"notes": ["Through its 8 O, Zn shares edges with 2 Zn, 2 Pd and 8 Pt. Through its 4 O, Pd shares edges with 2 Zn, and corners with 8 Pt. Through its 6 O, Pt shares edges with 4 Zn and 2 Pt, and corners with 4 Pd and 2 Pt (Pt–O–Pt 121°).", "The relaxed crystal is itself among the listed phases, one from OQMD.", "No moments survive from a start with parallel spins.", "The band gap is indirect, from the zone-boundary point k = (0, 1, 0.5) to a point near k = (0, 0.56, 0.5). At their nearest, the two edges' k-points lie 0.28 Å⁻¹ apart. The least direct gap lies at a point near k = (0, 0.67, 0.5). Here k is in the reciprocal axes of the conventional cell."]}, "run_times": {"relaxation_and_ground_state": ["Our DFT code, r²SCAN single point, 2 runs (10 atoms): 4 s (72 k-points) and 6 s (96 k-points, spin-polarised) on 4 vCPUs.", "Our DFT code, r²SCAN single point (10 atoms, 360 k-points): 3 s on one H100 GPU.", "Our DFT code, r²SCAN relaxation (10 atoms, 96 k-points, 5 steps): 10 s on 4 vCPUs (Intel Xeon Platinum 8488C).", "Our DFT code, r²SCAN single point with band energies (10 atoms, 105 k-points, bands at 103 k-points): 3 s on one H100 GPU.", "Our DFT code, r²SCAN single point with band energies, 2 runs (10 atoms, 105 k-points): 5 s (bands at 20 k-points) and 8 s (bands at 40 k-points) on 4 vCPUs (AMD EPYC).", "Our DFT code, r²SCAN+SOC single point with band energies (10 atoms, 72 k-points, bands at 13 k-points): 6 s on 16 vCPUs (AMD EPYC).", "Together these used 3.8 vCPU-minutes and 6 s of an H100."]}}